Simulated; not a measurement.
{"formula": "Sr5MgZn4", "space_group": "P4/mmm", "property": "Bader charges", "method": {"name": "r²SCAN, with Bader's analysis of the density", "program": "our DFT code", "known_error": "In our tests on over 100 crystals, our DFT code's and VASP's mean charges of an element differed by 0.01 e in the median, and by about 0.3 e at most, in perchlorates, where our DFT code's match a calculation with all the electrons."}, "notes": ["Sites are numbered by element in the order of the structure's list, and are given only where an element's atoms differ by 0.05 e or more.", "A Bader charge is not an oxidation state: in a salt it's usually smaller, and in an alloy it also counts how the atoms share the space.", "Our own script averages the atoms' charges, and gives any maximum of the density on a bond between two like atoms of a non-metal or metalloid to those atoms.", "Electrons between the atoms, as in an electride, count as an atom's unless the density has a maximum there."], "structure": {"cell": {"a": 3.905, "c": 20.126}, "sites": [["Sr", "1a", 0, 0, 0], ["Sr", "2g", 0, 0, 0.1924], ["Sr", "2g", 0, 0, 0.3826], ["Mg", "1d", 0.5, 0.5, 0.5], ["Zn", "2h", 0.5, 0.5, 0.0956], ["Zn", "2h", 0.5, 0.5, 0.2899]], "relaxed_in": "r²SCAN", "starting_structure": "a calculated one from the Alexandria database"}, "values": {"mean_charges_e": {"Sr": 1.21, "Mg": -0.91, "Zn": -1.28}, "charges_of_unlike_sites_e": {"Sr1": 1.23, "Sr2": 1.23, "Sr3": 1.17, "Zn1": -1.24, "Zn2": -1.32}, "mean_basin_volumes_Å3": {"Sr": 22.8, "Mg": 43.8, "Zn": 37.3}}, "ground_state": {"method": "r²SCAN", "program": "our DFT code", "energy_above_hull_meV_per_atom": 39, "magnetic_order": "none"}, "run_times": {"this_property": ["Our DFT code, r²SCAN single point with Bader charges (10 atoms, 324 k-points): 21 s on 4 vCPUs (AMD EPYC)."]}}